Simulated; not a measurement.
{"formula": "C6H8CdI2N4", "space_group": "C2/c", "property": "surface energy and band edges", "of": {"face": "(2 0 1)", "termination": "H, with H (out of NH) at 0.34 Å, C at 0.80 Å, C at 0.96 Å, half a plane of I at 1.20 Å, C at 1.90 Å, N (out of NH) at 2.07 Å, H at 2.22 Å and N at 2.62 Å beneath it as cut"}, "method": {"name": "r²SCAN+rVV10 on a slab, with HSE06 for the band edges that are marked so", "program": "dft", "known_error": "In our tests on ten faces, ionisation energies were on average 0.4 eV off in HSE06 and 0.8 in r²SCAN, and up to 1.1 and 1.7 too low (MgO), and seven faces' affinities 0.3 and 0.4 eV off on average, and up to 0.9 and 1.2; the surface energy is untested."}, "notes": ["The band edges are the crystal's own, and leave out the face's states in the gap.", "Layers, chains or molecules can stay where the learned potential left them, with forces under the limit, so the outer atoms' moves are unsure.", "The cut isn't flat, but goes round some atoms.", "The cut breaks no bond between nearest neighbours.", "The slab is bare and stoichiometric. A learned potential (PET-OMat) chose its cut and starting positions, from which r²SCAN+rVV10 relaxed it, with its middle held. A reconstruction may have been missed.", "The values leave out spin–orbit coupling.", "The remaining notes are on the crystal's structure and ground state.", "The gap in r²SCAN+rVV10 is typically 20 to 30% too narrow, by our tests."], "values": {"surface_energy_J_per_m2": 0.14, "ionisation_energy_eV": 5.6, "electron_affinity_eV": 1.8, "ionisation_energy_hse06_eV": 5.93, "electron_affinity_hse06_eV": 1.5, "gap_at_face_eV": 3.61, "filled_surface_states_above_valence_top_eV": 0.19, "tensile_surface_stress_averaged_over_directions_N_per_m": 0.0, "outer_atoms_move_out_from_slab_middle_A": {"H": 0.03}}, "structure": {"cell": {"a": 18.394, "b": 4.194, "c": 14.692, "beta": 94.44}, "sites": [["Cd", "4e", 0, 0.0557, 0.25], ["C", "8f", 0.1711, 0.1839, 0.1931], ["C", "8f", 0.1759, 0.0485, 0.559], ["C", "8f", 0.2169, 0.1331, 0.1227], ["N", "8f", 0.1066, 0.0433, 0.1739], ["N", "8f", 0.1108, 0.0958, 0.5922], ["H", "8f", 0.0677, 0.2232, 0.5643], ["H", "8f", 0.181, 0.3159, 0.2559], ["H", "8f", 0.1872, 0.1455, 0.4937], ["H", "8f", 0.2278, 0.2851, 0.8811], ["I", "8f", 0.0621, 0.4514, 0.8792]], "relaxed_in": "r²SCAN+rVV10", "starting_structure": "a measured one from the Crystallography Open Database", "slab": {"atoms": 126, "thickness_A": 22.5, "surface_cell": {"a": 4.19, "b": 18.05, "gamma": 96.7}}}, "ground_state": {"method": "r²SCAN+rVV10", "program": "dft", "energy_above_hull_meV_per_atom": 221, "magnetic_order": "none"}, "run_times": {"this_property": ["The learned potential PET-OMat, first guess at the structure, which DFT may not use (42 atoms): 21 s on 4 vCPUs (AMD EPYC).", "The learned potential PET-OMat, screening and relaxations of candidate slabs, 4 runs: from 2.7 min (at most 128 atoms, 1 face) to 20 min (at most 128 atoms, 13 faces) on 16 vCPUs (AMD EPYC), summing to 38 min.", "r²SCAN+rVV10 relaxation in a fixed cell, 6 runs (cell with vacuum): from 35 s (42 atoms, 8 k-points, 6 steps) to 2.0 min (84 atoms, 8 k-points, 16 steps) on 16 vCPUs, summing to 7.3 min.", "r²SCAN+rVV10 single point, 12 runs: from 8 s (42 atoms, 30 k-points) to 74 s (126 atoms, 10 k-points, cell with vacuum) on 16 vCPUs, summing to 4.3 min.", "r²SCAN+rVV10 single point with band energies, 4 runs: from 6 s (42 atoms, 15 k-points, bands at 1 k-point) to 2.8 min (126 atoms, 10 k-points, bands at 21 k-points, cell with vacuum) on 16 vCPUs, summing to 7.0 min.", "r²SCAN+rVV10 single point with band energies (42 atoms, 10 k-points, bands at 1 k-point): 27 s on 4 vCPUs (Intel Xeon).", "HSE06 single point with band energies (42 atoms, 10 k-points, bands at 4 k-points): 28 s on 16 vCPUs (AMD EPYC).", "HSE06 single point, 3 runs (cell with vacuum): from 35 s (42 atoms, 6 k-points) to 4.1 min (84 atoms, 3 k-points) on 16 vCPUs, summing to 5.7 min.", "Together these used 17 vCPU-hours.", "These runs were for 3 cuts of its faces together."]}}